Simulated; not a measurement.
{"formula": "K2InVF6", "space_group": "P-1", "property": "refractive index and optical absorption", "method": {"name": "r²SCAN+U by independent particles, moved to HSE06's gap, without excitons, local fields, phonons or spin–orbit coupling", "program": "dft", "known_error": "We have no test on magnets, and in our tests on 54 other crystals with direct gaps over 1.2 eV, it missed the refractive index measured below the gap by 3% on average."}, "notes": ["In a magnet one shift for all transitions is crude, and those within an ion's own shell, which colour many such crystals, are missing.", "Spin–orbit coupling, which is left out, may change the gap and this spectrum.", "The onsets share the error of HSE06's gap. In our tests on 44 magnetic insulators of 3d metals, HSE06 missed the measured gap, mostly an edge of absorption, by 0.7 eV on average, and was usually too wide.", "Coordinates of k are in the reciprocal axes of the conventional cell.", "The remaining notes are on the crystal's structure and ground state.", "In our tests on five chlorides and bromides, the gap in r²SCAN with a U was up to 1.5 eV too narrow. We have tested no fluoride, whose gap may be several eV too narrow.", "r²SCAN+U can choose the wrong magnetic order, or give one to a crystal that really has none."], "caution": "Some of these results are doubtful; see the notes after them.", "structure": {"cell": {"a": 6.031, "b": 6.184, "c": 6.245, "alpha": 62.77, "beta": 62.01, "gamma": 61.12}, "sites": [["K", "2i", 0.2407, 0.261, 0.2716], ["In", "1a", 0, 0, 0], ["V", "1h", 0.5, 0.5, 0.5], ["F", "2i", 0.2181, 0.3388, 0.6717], ["F", "2i", 0.2427, 0.7986, 0.6145], ["F", "2i", 0.4039, 0.6576, 0.194]], "relaxed_in": "r²SCAN+U (U = 1 eV on V)", "starting_structure": "a calculated one from the Alexandria database"}, "values": {"refractive_index_at_long_wavelengths": 1.59, "electronic_permittivity": 2.54, "refractive_index_at_589_nm": 1.62, "refractive_index_at_589_nm_by_polarisation": {"at 53° from b": 1.6, "at 39° from a": 1.63, "at 34° from c": 1.63}, "birefringence_at_long_wavelengths": 0.024, "birefringence_at_589_nm": 0.03, "abbe_number": 30, "onset_of_direct_absorption_at_1_per_μm_eV": 4.27, "onset_above_band_gap_eV": 0.8, "onset_of_direct_absorption_at_10_per_μm_eV": 4.46, "direct_absorption_at_589_nm_per_μm": 0, "efficiency_of_an_ideal_solar_cell_0.5_μm_thick_by_direct_absorption_percent": 0.3}, "ground_state": {"method": "r²SCAN+U", "program": "dft", "energy_above_hull_meV_per_atom": 71, "magnetic_order": "ferromagnetic", "kind_of_order_is_decided_in_this_method": false}, "notes_on_the_results": {"notes": ["Every transition is moved up by 1.76 eV, which makes the least direct gap 3.54 eV, as in HSE06. The band gap in HSE06 is 3.47 eV, and without phonons nothing is absorbed between the two.", "The transition across r²SCAN+U's least direct gap, at a point near k = (0.45, 0.65, 0.11), is forbidden or nearly so: its Kane energy 2|p|²/m is under 0.01 eV. The first transition at that point whose mean Kane energy is 1 eV or more lies 2.95 eV higher.", "Direct absorption that is under 1 per μm, but can still matter in a thick piece, begins at the least direct gap of 3.54 eV.", "Some polarisation reaches 1 per μm at 3.58 eV, but from 3.68 to 4.24 eV none does, and only at 5.49 eV do they all. The first polarisation lies at 43° from a and the last at 56° from c, 54° apart. In between, the strongest absorption falls back to 0.00 per μm, at 3.94 eV.", "Up to 11 eV, the mean ε₂, smoothed by 0.1 eV, has peaks of 0.57 at 4.5 eV, 4.0 at 6.6 eV and 2.4 at 10.3 eV.", "A weaker band lies below the main absorption, and the onset at 1 per μm may be either's.", "The remaining notes are on the crystal's structure and ground state.", "The magnetic order is undecided, since the lowest states are too close to rank with confidence.", "The gap depends on the order: in r²SCAN+U and on the same k-points, another state, with opposed spins and no net moment, has a gap that is 0.07 eV wider."]}, "run_times": {"this_property": ["HSE06 single point with band energies (10 atoms, 60 k-points, bands at 9 k-points, spin-polarised): 82 s on 16 vCPUs (Intel Xeon).", "r²SCAN+U single point with independent-particle optics (10 atoms, 6×6×6 k-mesh, 84 bands, k·p interpolation between the k-points, spin-polarised): 39 s on 16 vCPUs (Intel Xeon).", "r²SCAN+U single point with independent-particle optics (10 atoms, 6×6×6 k-mesh, 1 k-point for the optics, 21 empty bands, spin-polarised): 41 s on 16 vCPUs (Intel Xeon).", "Together these used 43 vCPU-minutes."]}}